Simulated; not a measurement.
{"material": "amorphous La₂O₃", "defect": "P in place of O", "method": "These results are calculated by density functional theory, in the hybrid HSE06 unless a key names another functional. The film is modelled by 6 periodic cells, with no surface, which were chosen from 9 for a low energy and a wide gap. First the learned potential PET-MAD-S 1.6 quenched them from the melt at about 400 K/ps, with springs to keep hot anions from pairing. r²SCAN then aged each by keeping whichever of over 100 local disturbances lowered it, and r²SCAN+rVV10 relaxed it to zero stress. Plain r²SCAN then relaxed its atoms once more. Each site is a random O atom of a cell. The film only relaxes about the defect, and isn't melted or annealed with it, so an impurity that was there during growth may be bonded otherwise. Our plane-wave PAW DFT code relaxed each charge at fixed volume and spin, first in r²SCAN (500 eV) from distorted starts and from the neighbouring charges' structures, and then in HSE06 (450 eV) from the best of those, at Γ. Spin–orbit coupling and zero-point motion are left out. Charged cells have Kumagai and Oba's correction, and vertical levels that of Gake et al., both in our own code, with the film's dielectric constants from perturbation theory in r²SCAN, at Γ in one to three of its cells.", "known_error": "In our tests, mostly on vacancies, H and main-group guests in oxides and nitrides, a site's thermodynamic level in HSE06 moved by 0.05 eV in VASP at the same structures (root mean square), by 0.2 in a cell four times as large, and by 0.2 with 60% more starts, which moved a mean of six sites by 0.1. Most hardly moved, and a few by 1 eV or more. Those starts moved HSE06's vertical levels by 0.4 eV, and formation energies in both HSE06 and r²SCAN by 0.2, apart from two sites in Si₃N₄. Where we compared them, HSE06's gaps of such cells lay from about 1.5 eV under measured ones (SiO₂ and AlN) to about 1 over (Nb₂O₅), so whether a level near an edge is in a real film's gap isn't settled.", "check_against_measurements": "In HSE06, eleven vertical levels in amorphous oxides were 0.9 eV from measured absorption, photoemission and detrapping energies (root mean square), which misses our bar of 0.6, though an absorption also has the attraction that these leave out. The error in a change was 1.2 eV, against 2.1 for predicting none. HSE06's thermodynamic levels in two silicate glasses failed against redox potentials in melts: under 80% of pairs were in order, and changes were worse than predicting none. A melt compensates each charge and these cells don't, and the errors follow the defect's charge, by about 1 eV for each unit.", "definitions": "A level is the Fermi level at which two relaxed charges are equal in energy, whatever barrier lies between them. A vertical level keeps the atoms of its first charge, and has no attraction between electron and hole. Each method's edges are its own highest filled and lowest empty levels of the same cell with nothing added. They can be tail states, and they and the film's own traps can lie on the miscoordinated atoms that a fast quench leaves. U is the level at which a charge gains an electron less that at which it loses one. It is given only at sites where every carrier is on or beside the defect, so its mean needn't be the difference of the mean levels. A carrier counts as spread if under about half of it lies in a sphere of 15 atoms' volume. So small a cell can't hold a shallow, hydrogen-like state. A state with no unpaired electron is spin-restricted. Each method has its own state of each charge, which is the lowest that it found, except that one with a spread carrier has to be 0.7 eV lower to count, and one with a carrier trapped elsewhere 0.5 eV. Charges that weren't tried can be lower, as the film itself can trap further carriers. A bond is any contact within 0.45 Å of the covalent radii's sum that no third atom bridges at over 80°. Formation energies have the Fermi level at the method's own valence edge, and exchange atoms with black P and O₂ molecules. They leave out what the glass itself gained, where undoing the defect shows a gain. An atom's spin or share is that in its Voronoi cell.", "charges_tried": ["+1", "0", "−1"], "site": "5 of 6", "place_angstrom": [0.93, 1.55, 11.61], "bonds_of_the_O_that_was_there_in_r2scan": "La at 2.37, La at 2.56, La at 2.60, La at 2.62, La at 2.98 Å", "the_host_cells_atoms_by_number_of_bonds_in_r2scan": {"La": {"5": 8, "6": 17, "7": 15, "8": 2}, "O": {"3": 3, "4": 47, "5": 12, "6": 1}}, "structure_before_relaxing_made_from_the_r2scan_host": {"lattice_angstrom": [[12.421, 0.421, 0.186], [0.425, 12.312, 0.241], [0.185, 0.238, 12.143]], "positions_angstrom": {"La1": [4.16, 7.69, 5.84], "La2": [9.65, 11.9, 9.86], "La3": [10.95, 7.91, 4.19], "La4": [7.41, 8.99, 4.88], "La5": [1.46, 9.87, 4.12], "La6": [0.98, 8.54, 7.6], "La7": [1.62, 6.64, 2.17], "La8": [3.49, 9.17, 10.96], "La9": [10.35, 8.55, 9.67], "La10": [2.48, 11.75, 0.96], "La11": [3.89, 10.97, 7.68], "La12": [0.43, 1.17, 6.45], "La13": [2.88, 1.97, 9.9], "La14": [11.09, 0.85, 3.43], "La15": [5.96, 11.67, 10.76], "La16": [8.38, 11.49, 2.75], "La17": [4.83, 6.02, 12.04], "La18": [8.47, 5.75, 6.68], "La19": [6.52, 2.39, 9.13], "La20": [6.88, 8.6, 8.55], "La21": [10.77, 6.17, 0.32], "La22": [4.8, 8.68, 2.32], "La23": [4.47, 5.54, 8.35], "La24": [11.04, 4.44, 4.1], "La25": [4.81, 12.5, 3.65], "La26": [1.34, 4.95, 6.2], "La27": [11.62, 10.38, 1.04], "La28": [1.58, 5.58, 10.2], "La29": [1.01, 11.6, 9.94], "La30": [7.2, 2.44, 3.92], "La31": [7.65, 8.65, 12.23], "La32": [7.83, 6.08, 2.73], "La33": [10.48, 10.85, 6.29], "La34": [9.29, 2.31, 6.63], "La35": [1.57, 3.12, 1.08], "La36": [8.09, 5.39, 10.48], "La37": [11.13, 4.41, 8.86], "La38": [4.08, 2.4, 6.28], "La39": [5.24, 2.47, 0.69], "La40": [7.07, 12.0, 6.69], "La41": [11.02, 2.14, 12.18], "La42": [4.62, 4.96, 3.65], "O43": [3.0, 7.71, 3.79], "O44": [6.21, 4.19, 10.94], "O45": [8.65, 6.51, 12.48], "O46": [6.22, 6.57, 7.38], "O47": [10.91, 5.13, 6.61], "O48": [0.17, 11.58, 5.33], "O49": [8.94, 6.93, 8.77], "O50": [10.26, 6.12, 2.58], "O51": [5.58, 9.43, 6.55], "O52": [8.47, 3.92, 8.38], "O53": [4.4, 3.28, 8.46], "O54": [2.92, 3.92, 11.28], "O55": [3.86, 4.99, 5.91], "O56": [12.84, 6.0, 4.26], "O57": [6.54, 7.21, 10.6], "O58": [2.16, 9.82, 9.03], "O59": [6.74, 2.1, 6.32], "O60": [6.37, 0.97, 2.03], "O61": [1.81, 2.81, 5.64], "O62": [5.86, 7.16, 4.21], "O63": [1.36, 10.24, 11.85], "O64": [5.23, 9.75, 0.22], "O65": [5.13, 9.86, 9.39], "O66": [8.86, 0.67, 4.42], "O67": [4.46, 12.48, 5.9], "O68": [12.52, 8.84, 2.68], "O69": [11.47, 10.37, 8.65], "O70": [3.43, 11.86, 10.85], "O71": [0.65, 5.27, 0.39], "O72": [5.96, 6.87, 1.39], "O73": [3.56, 6.82, 10.21], "O74": [2.58, 9.47, 6.21], "O75": [9.76, 10.01, 4.17], "O76": [1.96, 0.55, 8.1], "O77": [4.83, 2.62, 4.08], "O78": [1.05, 4.01, 8.54], "O79": [11.15, 2.11, 8.19], "O80": [6.52, 4.14, 2.39], "O81": [6.75, 11.35, 4.43], "O82": [8.04, 13.15, 10.68], "O83": [10.39, 4.28, 11.19], "O84": [0.61, 11.32, 2.32], "O85": [4.95, 1.61, 10.93], "O86": [12.11, 9.07, 5.85], "O87": [11.63, 2.87, 2.13], "O88": [8.2, 9.97, 10.22], "O89": [8.64, 4.17, 4.69], "O90": [7.45, 9.22, 2.36], "O91": [10.29, 12.47, 1.75], "O92": [10.29, 8.6, -0.15], "O93": [3.28, 4.7, 1.86], "O94": [2.38, 6.64, 7.57], "O95": [11.16, 2.42, 5.19], "O96": [3.21, 1.4, 1.52], "O97": [11.44, 12.35, 11.29], "O98": [5.79, 12.6, 8.54], "O99": [9.22, 12.53, 7.67], "O100": [3.27, 7.61, 0.82], "O101": [3.46, 10.71, 2.91], "O102": [8.82, 7.14, 4.86], "O103": [11.84, 6.82, 9.96], "O104": [8.43, 9.8, 6.94], "P105": [0.93, 1.55, 11.61]}}, "gap_in_hse06_ev": 4.7, "gap_in_r2scan_ev": 3.69, "levels": [{"charges": "+1/0", "above_valence_edge_in_hse06_ev": 3.36, "below_conduction_edge_in_hse06_ev": 1.34, "above_valence_edge_in_r2scan_ev": 2.48}, {"charges": "0/−1", "above_valence_edge_in_hse06_ev": 2.16, "below_conduction_edge_in_hse06_ev": 2.54, "above_valence_edge_in_r2scan_ev": 1.53}, {"charges": "+1/−1", "above_valence_edge_in_hse06_ev": 2.76, "below_conduction_edge_in_hse06_ev": 1.94, "above_valence_edge_in_r2scan_ev": 2.01}], "vertical_levels": [{"from_charge": "0", "to_charge": "+1", "above_valence_edge_in_hse06_ev": 0.66, "below_conduction_edge_in_hse06_ev": 4.03}, {"from_charge": "0", "to_charge": "−1", "above_valence_edge_in_hse06_ev": 2.93, "below_conduction_edge_in_hse06_ev": 1.77}, {"from_charge": "−1", "to_charge": "0", "above_valence_edge_in_hse06_ev": 1.42, "below_conduction_edge_in_hse06_ev": 3.27}], "u_by_charge_in_hse06_ev": {"0": -1.2}, "gained_by_the_glass_itself_in_hse06_ev": 0.07, "states_in_hse06": [{"charge": "+1", "unpaired_electrons": 0, "carriers": "on or beside the defect", "lowest_of_the_charges_tried_at_fermi_levels": "below 2.76 eV", "formation_energy_in_r2scan_ev": 1.67, "correction_included_in_hse06_ev": 0.12, "bonds_of_the_added_P": "O at 1.73, La at 3.00, La at 3.02, La at 3.16, La at 3.28, La at 3.43 Å", "new_bonds_between_anions": ["O70–P105 at 1.73 Å"], "other_minima": [{"uncorrected_energy_over_this_in_hse06_ev": 0.28, "unpaired_electrons": 0}], "unpaired_electrons_tried_in_either_method": [0, 2], "starts": {"HSE06": 2, "r²SCAN": 18}, "largest_force_ev_per_angstrom": 0.017, "relaxed_positions_of_atoms_that_moved_over_0.15_angstrom": {"La1": [4.04, 7.83, 5.73], "La2": [9.62, 11.24, 9.76], "La4": [7.36, 8.97, 5.04], "La6": [0.94, 8.75, 7.46], "La8": [3.22, 9.11, 10.87], "La9": [10.54, 7.96, 9.91], "La10": [2.66, 11.72, 1.04], "La12": [0.6, 1.06, 6.24], "La13": [3.04, 2.35, 9.77], "La14": [11.14, 1.01, 3.27], "La15": [6.07, 11.51, 10.85], "La19": [6.71, 2.23, 9.1], "La20": [6.76, 8.53, 8.62], "La21": [10.84, 5.05, 0.59], "La22": [4.81, 8.74, 2.17], "La23": [4.3, 5.58, 8.22], "La24": [11.05, 4.51, 4.32], "La27": [11.69, 10.51, 0.88], "La28": [1.61, 5.43, 10.5], "La29": [0.86, 12.06, 9.86], "La31": [7.99, 8.53, 12.23], "La32": [7.76, 6.05, 2.99], "La34": [9.42, 2.11, 6.6], "La35": [1.64, 3.1, 1.32], "La37": [11.19, 4.01, 8.96], "La41": [9.69, 1.65, 11.78], "O43": [3.01, 7.88, 3.68], "O44": [6.38, 4.02, 11.16], "O45": [9.36, 6.71, 11.77], "O47": [11.28, 4.98, 6.85], "O48": [0.06, 11.59, 5.18], "O50": [10.05, 5.99, 2.59], "O52": [8.71, 3.77, 8.38], "O53": [4.82, 3.34, 8.46], "O54": [3.21, 3.95, 11.57], "O56": [12.75, 6.19, 4.32], "O58": [1.99, 10.16, 8.96], "O59": [6.89, 2.0, 6.45], "O63": [1.47, 10.58, 11.7], "O64": [4.34, 10.24, 0.19], "O65": [4.92, 9.89, 9.53], "O68": [12.46, 8.93, 2.56], "O69": [11.22, 9.89, 8.52], "O70": [1.92, 13.61, 11.64], "O71": [0.62, 5.27, 0.58], "O72": [6.23, 6.9, 1.32], "O74": [2.55, 9.7, 6.13], "O75": [9.53, 9.87, 4.21], "O76": [2.15, 0.73, 8.2], "O77": [4.88, 2.64, 4.24], "O78": [2.1, 4.25, 8.53], "O79": [11.46, 1.81, 8.07], "O80": [6.55, 4.16, 2.55], "O82": [8.35, 13.05, 10.82], "O83": [9.89, 3.89, 11.17], "O84": [0.7, 11.46, 2.27], "O85": [4.88, 1.37, 11.0], "O86": [12.1, 9.13, 5.66], "O87": [11.7, 3.28, 2.42], "O88": [7.78, 9.92, 10.33], "O89": [8.66, 4.13, 4.87], "O90": [7.2, 9.54, 2.0], "O92": [10.12, 9.25, -0.47], "O93": [3.11, 4.75, 2.12], "O94": [2.37, 6.95, 7.27], "O96": [3.25, 1.39, 1.73], "O97": [11.24, 12.23, 11.09], "O98": [5.97, 12.5, 8.71], "O99": [9.31, 12.37, 7.71], "O103": [11.83, 6.12, 10.09], "O104": [8.28, 9.81, 7.0], "P105": [0.18, 2.37, 11.11]}}, {"charge": "0", "unpaired_electrons": 1, "carriers": "on or beside the defect", "formation_energy_in_r2scan_ev": 4.15, "bonds_of_the_added_P": "La at 2.97, La at 3.07, La at 3.13, La at 3.15, La at 3.23, La at 3.45, La at 3.47 Å", "atoms_with_most_spin": [{"atom": "P105", "spin": 0.74}], "unpaired_electrons_tried_in_either_method": [1], "starts": {"HSE06": 2, "r²SCAN": 14}, "largest_force_ev_per_angstrom": 0.014, "relaxed_positions_of_atoms_that_moved_over_0.15_angstrom": {"La1": [4.03, 7.8, 5.75], "La2": [9.6, 11.3, 9.76], "La3": [10.92, 7.95, 4.04], "La6": [0.91, 8.64, 7.45], "La8": [3.26, 9.09, 10.87], "La9": [10.57, 8.02, 10.0], "La10": [2.65, 11.64, 0.95], "La12": [0.52, 1.1, 6.24], "La13": [3.11, 2.03, 9.88], "La14": [11.11, 1.0, 3.24], "La15": [5.84, 11.55, 10.79], "La18": [8.58, 5.73, 6.8], "La19": [6.67, 2.3, 9.13], "La21": [10.85, 5.1, 0.53], "La24": [11.01, 4.5, 4.25], "La27": [11.64, 10.49, 0.9], "La28": [1.68, 5.29, 10.5], "La29": [1.01, 11.86, 9.87], "La31": [7.91, 8.6, 12.22], "La32": [7.76, 6.06, 2.96], "La34": [9.38, 2.18, 6.66], "La35": [1.7, 3.13, 1.43], "La37": [11.35, 4.07, 9.0], "La41": [9.81, 1.69, 11.69], "La42": [4.61, 4.9, 3.79], "O43": [2.99, 7.85, 3.71], "O44": [6.36, 4.15, 11.12], "O45": [9.33, 6.8, 11.79], "O46": [6.32, 6.46, 7.48], "O47": [11.14, 5.04, 6.83], "O48": [0.05, 11.6, 5.17], "O50": [10.06, 6.0, 2.56], "O52": [8.63, 3.85, 8.36], "O53": [4.6, 3.3, 8.48], "O54": [3.26, 3.85, 11.59], "O56": [12.75, 6.13, 4.3], "O58": [2.0, 9.99, 8.93], "O59": [6.86, 2.02, 6.43], "O63": [1.38, 10.36, 11.75], "O64": [4.52, 10.06, 0.29], "O65": [4.93, 9.8, 9.44], "O69": [11.24, 9.91, 8.52], "O70": [3.32, 12.13, 10.74], "O71": [0.7, 5.2, 0.58], "O72": [6.22, 6.89, 1.32], "O74": [2.52, 9.63, 6.13], "O75": [9.59, 9.91, 4.19], "O76": [2.11, 0.73, 7.95], "O78": [1.32, 4.02, 8.56], "O79": [11.37, 1.91, 8.09], "O82": [8.51, 13.2, 10.68], "O83": [9.84, 3.95, 11.19], "O85": [5.2, 1.55, 10.94], "O86": [12.1, 9.11, 5.66], "O87": [11.65, 3.25, 2.3], "O88": [7.7, 10.04, 10.32], "O90": [7.28, 9.39, 2.22], "O92": [10.01, 9.33, -0.44], "O93": [3.2, 4.78, 2.11], "O94": [2.36, 6.82, 7.32], "O97": [11.32, 12.2, 11.05], "O99": [9.31, 12.39, 7.65], "O103": [11.84, 6.19, 10.33], "O104": [8.27, 9.84, 6.95], "P105": [0.39, 2.18, 11.29]}}, {"charge": "−1", "unpaired_electrons": 0, "lowest_of_the_charges_tried_at_fermi_levels": "above 2.76 eV", "formation_energy_in_r2scan_ev": 5.68, "correction_included_in_hse06_ev": -0.01, "bonds_of_the_added_P": "La at 2.95, La at 2.98, La at 3.01, La at 3.08, La at 3.15, La at 3.38, La at 3.50 Å", "unpaired_electrons_tried_in_either_method": [0], "starts": {"HSE06": 1, "r²SCAN": 9}, "largest_force_ev_per_angstrom": 0.026, "relaxed_positions_of_atoms_that_moved_over_0.15_angstrom": {"La1": [4.04, 7.85, 5.74], "La2": [9.6, 11.31, 9.76], "La3": [10.92, 7.95, 4.01], "La5": [1.4, 9.95, 4.0], "La6": [0.93, 8.68, 7.44], "La8": [3.25, 9.1, 10.86], "La9": [10.6, 8.01, 10.0], "La10": [2.64, 11.66, 0.93], "La12": [0.51, 1.11, 6.22], "La13": [3.11, 2.04, 9.9], "La14": [11.11, 1.02, 3.24], "La15": [5.84, 11.54, 10.8], "La17": [4.97, 6.06, 11.97], "La18": [8.59, 5.75, 6.81], "La19": [6.67, 2.3, 9.15], "La21": [10.86, 5.07, 0.53], "La23": [4.39, 5.58, 8.2], "La24": [11.0, 4.52, 4.28], "La27": [11.65, 10.5, 0.89], "La28": [1.7, 5.24, 10.52], "La29": [1.02, 11.95, 9.87], "La31": [7.93, 8.6, 12.22], "La32": [7.75, 6.05, 2.97], "La34": [9.38, 2.19, 6.7], "La35": [1.64, 3.09, 1.43], "La37": [11.45, 4.05, 9.02], "La38": [3.94, 2.37, 6.37], "La41": [9.93, 1.71, 11.69], "La42": [4.6, 4.89, 3.79], "O43": [2.99, 7.87, 3.7], "O44": [6.38, 4.15, 11.11], "O45": [9.35, 6.8, 11.78], "O46": [6.31, 6.48, 7.46], "O47": [11.15, 5.04, 6.84], "O48": [0.05, 11.61, 5.16], "O50": [10.04, 6.0, 2.56], "O52": [8.61, 3.86, 8.36], "O53": [4.61, 3.32, 8.47], "O54": [3.35, 3.89, 11.64], "O56": [12.72, 6.19, 4.29], "O58": [2.0, 10.04, 8.92], "O59": [6.89, 2.01, 6.44], "O61": [1.77, 2.86, 5.49], "O63": [1.39, 10.37, 11.75], "O64": [4.49, 10.06, 0.28], "O65": [4.93, 9.79, 9.44], "O66": [8.91, 0.73, 4.26], "O68": [12.47, 8.91, 2.55], "O69": [11.23, 9.88, 8.5], "O70": [3.36, 12.12, 10.71], "O71": [0.69, 5.19, 0.59], "O72": [6.23, 6.9, 1.31], "O74": [2.54, 9.67, 6.12], "O75": [9.59, 9.92, 4.18], "O76": [2.17, 0.81, 7.89], "O77": [4.84, 2.59, 4.23], "O78": [1.36, 4.14, 8.46], "O79": [11.4, 1.88, 8.1], "O82": [8.58, 13.24, 10.65], "O83": [9.86, 3.97, 11.18], "O85": [5.22, 1.53, 10.96], "O86": [12.11, 9.12, 5.64], "O87": [11.67, 3.28, 2.42], "O88": [7.7, 10.05, 10.33], "O89": [8.6, 4.2, 4.84], "O90": [7.27, 9.42, 2.19], "O92": [10.02, 9.32, -0.44], "O93": [3.13, 4.76, 2.19], "O94": [2.4, 6.89, 7.26], "O97": [11.34, 12.17, 11.03], "O98": [5.88, 12.55, 8.66], "O99": [9.33, 12.38, 7.63], "O103": [11.87, 6.18, 10.34], "O104": [8.28, 9.84, 6.94], "P105": [0.45, 2.17, 11.24]}}]}